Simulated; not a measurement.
{"formula": "Y3CoPt", "space_group": "P2_1/c", "property": "relaxed structure and formation energy", "method": {"name": "r²SCAN", "program": "dft", "known_error": "On magnetic metals in our tests, it missed measured formation enthalpies by 0.08 eV per atom and volumes by 2% on average. Its competing phases and elements may have used any of our builds. Put on one zero, their energies agreed within 0.13 meV per atom in nine of ten, but about one magnetic run in fifty ended in another state."}, "notes": ["A learned potential took the relaxation's first steps, and DFT finished it. No distortion of lower symmetry was looked for, except any that an order of spins or orbitals brings, so the crystal may be unstable against one.", "The values with spin–orbit coupling rest on a further run, with no atom moved and the spins started along c. All the others leave it out.", "The hull is built from a list of measured and predicted phases of these elements, in the same method. Most of those were relaxed by a learned potential and then loosely by DFT, which in a few left the potential's cell as it was.", "In our tests the cohesive energies of 22 transition metals missed by 0.4 eV per atom on average, and a compound carries its elements' errors in proportion.", "The states at the Fermi level are averaged over about 0.1 eV.", "A label such as Y1 counts that element's sites, in the structure's order.", "The formation energy is relative to hcp Y (ferromagnetic in r²SCAN, unlike the real metal; the moments lower that metal by about 40 meV per Y atom), ferromagnetic fcc Co (lower in r²SCAN than its usual form) and fcc Pt.", "Our list of phases has no other structure of this formula, so none was compared.", "r²SCAN puts the magnetic metals Cr, Fe and Co too low in energy beside many of their compounds, so one that has been made can seem unstable, most of all where that element is among its competing phases. In our tests, the formation energies of CoSb, Co₂P, Zr₂Co, HfCo₂, FeGe, FeSi and Cr₃Si lay about 0.1 to 0.2 eV per atom above measured ones, but those of Pt's alloys with Cr or Fe (CrPt₃, FePt, FePt₃ and Fe₃Pt) lay about as far below.", "r²SCAN can give a metal moments that are too large, or that the real one lacks, and can choose the wrong order."], "structure": {"cell": {"a": 7.333, "b": 6.777, "c": 10.892, "beta": 120.11}, "sites": [["Y", "4e", 0.1006, 0.1907, 0.2307], ["Y", "4e", 0.3031, 0.5082, 0.0646], ["Y", "4e", 0.3397, 0.5026, 0.5622], ["Co", "4e", 0.0164, 0.7028, 0.5654], ["Pt", "4e", 0.3166, 0.7218, 0.8197]], "relaxed_in": "r²SCAN", "before_relaxation": {"source": "a calculated one from the Alexandria database", "space_group": "P2_1/c", "cell": {"a": 7.317, "b": 6.808, "c": 10.708, "beta": 118.45}, "sites": [["Y", "4e", 0.0951, 0.1825, 0.2338], ["Y", "4e", 0.2968, 0.5118, 0.0689], ["Y", "4e", 0.3379, 0.5019, 0.5625], ["Co", "4e", 0.0087, 0.7004, 0.5592], ["Pt", "4e", 0.3225, 0.7184, 0.8214]]}}, "values": {"formation_energy_eV_per_atom": -0.529, "energy_above_hull_meV_per_atom": 116, "cohesive_energy_eV_per_atom": 5.08, "band_gap_eV": 0.0, "states_at_fermi_level_per_eV_per_atom": 0.77, "unenhanced_sommerfeld_coefficient_mJ_per_K2_per_mol_of_atoms": 1.81, "density_g_per_cm3": 7.39, "volume_Å3_per_atom": 23.41, "magnetic_order": "antiferromagnetic", "kind_of_order_is_decided_in_this_method": true, "net_moment_μB_per_formula_unit": 0.0, "formation_energy_with_spin_orbit_eV_per_atom": -0.524, "band_gap_with_spin_orbit_eV": 0.0, "states_at_fermi_level_with_spin_orbit_per_eV_per_atom": 0.76, "dimensions_of_bonding": 3, "is_polar": false, "nearest_neighbours_Å": {"Co–Pt": 2.53, "Y–Co": 2.65, "Y–Pt": 2.88}, "neighbours": {"Y1": "3 Co (1 at 2.85, 1 at 2.89 and 1 at 3.10 Å), 2 Pt at 2.89 and 3.12 Å and 4 Y at 3.37 to 3.58 Å", "Y2": "3 Pt (1 at 2.88, 1 at 3.08 and 1 at 3.29 Å), 2 Co at 2.88 and 2.91 Å and 5 Y at 3.33 to 3.58 Å", "Y3": "2 Co at 2.65 and 2.75 Å, 3 Pt (1 at 2.89, 1 at 3.17 and 1 at 3.25 Å) and 6 Y at 3.25 to 3.57 Å", "Co": "1 Pt at 2.53 Å, 7 Y at 2.65 to 3.10 Å and 1 Co at 3.05 Å", "Pt": "1 Co at 2.53 Å and 8 Y at 2.88 to 3.29 Å"}, "lowest_mixture_of_other_formulas": [{"formula": "Y2Pt", "space_group": "Pnma", "share_of_atoms": 0.6, "formation_energy_eV_per_atom": -0.998, "structure_is_from": "the Materials Project"}, {"formula": "YCo", "space_group": "R-3m", "share_of_atoms": 0.4, "formation_energy_eV_per_atom": -0.116, "structure_is_from": "the Materials Project"}], "energy_above_that_mixture_meV_per_atom": 116}, "run_times": {"relaxation_and_ground_state": ["The learned potential PET-OMat, first guess at the structure, which DFT may not use (20 atoms): 9 s on 4 vCPUs (Intel Xeon).", "r²SCAN single point (20 atoms, 24 k-points, spin-polarised): 1.7 min on 4 vCPUs (Intel Xeon).", "r²SCAN single point, 19 runs: from 14 s (20 atoms, 72 k-points, light settings) to 2.6 min (40 atoms, 100 k-points, spin-polarised) on 16 vCPUs, summing to 22 min.", "r²SCAN relaxation (20 atoms, 80 k-points, spin-polarised, 9 steps): 3.2 min on 16 vCPUs (Intel Xeon).", "r²SCAN single point with band energies (40 atoms, 100 k-points, bands at 108 k-points, spin-polarised): 6.0 min on 16 vCPUs (Intel Xeon).", "r²SCAN single point with density of states (40 atoms, 30 k-points, 240-point k-mesh for the density of states, spin-polarised): 2.2 min on 16 vCPUs (Intel Xeon).", "r²SCAN+SOC single point with density of states (40 atoms, 30 k-points, 240-point k-mesh for the density of states): 11 min on 16 vCPUs (Intel Xeon).", "Together these used 12 vCPU-hours."]}}